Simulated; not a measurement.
{"formula": "Rb3Ba2US6", "space_group": "C2/m", "property": "electric field gradients and quadrupole couplings", "method": {"name": "r²SCAN+rVV10", "program": "dft", "known_error": "In our tests on 74 crystals, none a known magnet or with a U, 83 quadrupole couplings lay typically 10% from the measured ones, but small ones can be far off, and in four salts with nearly degenerate d orbitals Fe's Mössbauer splittings were mostly 1.6 to 3 times too large."}, "notes": ["The gradients are for atoms at rest. Vzz is the tensor's principal value of largest size. A coupling is the size of eQVzz/h, for the isotope's tabulated quadrupole moment Q (Stone, IAEA, INDC(NDS)-0833, 2021). A site's number counts its element's sites in the structure's order.", "Spin–orbit coupling is left out, which can move the gradients at and beside U. In our tests it moved some heavy elements' by next to nothing, and Bi's in Bi₂Se₃ by over half.", "The gradients are those of the magnetic state, whose order, uneven filling of the orbitals or slight distortion can give a site a gradient or an asymmetry that the structure's symmetry forbids. Where it makes a site's atoms differ, the largest is given. An NQR line leaves out the hyperfine field of that order, which would split it.", "The remaining notes are on the crystal's structure and ground state.", "A partly filled 5f shell has several states in r²SCAN, and a calculation can end in one that is up to 0.1 eV per atom above the lowest, with another gap and another ranking of the magnetic orders.", "The ground state's moments on uranium are the spins alone, without the orbital moments that spin–orbit coupling brings. The real moments on uranium, and their order, may be quite different, or they may vanish.", "r²SCAN puts the filled 5f levels of uranium too high and the empty ones too low, so the real gap may be much wider than r²SCAN's.", "With spin–orbit coupling a gap in r²SCAN+rVV10 is usually too narrow, so it needn't be nearer the real one than the gap without.", "r²SCAN+rVV10 can choose the wrong magnetic order, or give one to a crystal that really has none."], "caution": "The crystal's structure or ground state is in some doubt; see the notes after the results.", "structure": {"cell": {"a": 7.648, "b": 13.206, "c": 7.937, "beta": 108.85}, "sites": [["Rb", "2a", 0, 0, 0], ["Rb", "4g", 0, 0.328, 0], ["Ba", "4h", 0, 0.1662, 0.5], ["U", "2d", 0, 0.5, 0.5], ["S", "4i", 0.283, 0, 0.7022], ["S", "8j", 0.211, 0.3564, 0.7021]], "relaxed_in": "r²SCAN+rVV10", "starting_structure": "a calculated one from the Alexandria database"}, "values": {"sites": {"Rb1": {"Vzz_1e21_V_per_m2": -7.29, "asymmetry": 0.53, "Vzz_axis": "at 35° to its shortest bond (to S)", "isotope": "87Rb", "quadrupole_coupling_size_MHz": 23.5, "highest_NQR_line_MHz": 12.3}, "Rb2": {"Vzz_1e21_V_per_m2": -4.64, "asymmetry": 0.21, "Vzz_axis": "along c", "isotope": "87Rb", "quadrupole_coupling_size_MHz": 15.0, "highest_NQR_line_MHz": 7.54}, "Ba": {"Vzz_1e21_V_per_m2": 8.28, "asymmetry": 0.04, "isotope": "137Ba", "quadrupole_coupling_size_MHz": 47.3, "highest_NQR_line_MHz": 23.6}, "U": {"Vzz_1e21_V_per_m2": null}, "S1": {"Vzz_1e21_V_per_m2": 1.71, "asymmetry": 0.32, "isotope": "33S", "quadrupole_coupling_size_MHz": 2.86, "highest_NQR_line_MHz": 1.46}, "S2": {"Vzz_1e21_V_per_m2": 1.81, "asymmetry": 0.25, "isotope": "33S", "quadrupole_coupling_size_MHz": 3.05, "highest_NQR_line_MHz": 1.54}}}, "ground_state": {"method": "r²SCAN+rVV10", "program": "dft", "energy_above_hull_meV_per_atom": 0, "magnetic_order": "ferromagnetic", "kind_of_order_is_decided_in_this_method": false}, "notes_on_the_results": {"notes": ["In 10²¹ V/m², Vzz comes out as +2.77 (asymmetry 0.53) at U. That isn't given as a value, since the f shell may be partly filled, and this calculation can't be relied on for which of its orbitals are filled.", "The remaining notes are on the crystal's structure and ground state.", "The magnetic order is undecided, since the lowest states are too close to rank with confidence. The spins lie 7.6 Å or more apart and hardly couple, so they would be paramagnetic at all but the lowest temperatures."]}, "run_times": {"this_property": ["r²SCAN+rVV10 single point with electric field gradients (12 atoms, 128 k-points, spin-polarised): 54 s on 16 vCPUs (Intel Xeon)."]}}